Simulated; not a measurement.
{"formula": "Mg3InBi", "space_group": "P-1", "property": "plasma frequency and Fermi velocity", "method": {"name": "r²SCAN+rVV10", "program": "The DFT code and BoltzTraP2 26.3.1", "known_error": "In our tests on 28 metals, its plasma frequencies missed the measured ones by 13% in the median and were mostly too high, most of all in the magnets Fe and FeSn, at 1.7 and 2.6 times the measured."}, "notes": ["BoltzTraP2 interpolated the bands from 3602 irreducible k-points. The sums over the Fermi surface are at 300 K, without spin–orbit coupling. The plasma frequency is Drude's, unscreened. All electrons are taken to have one mean free path λ, which isn't calculated. Correlations that make electrons heavier are left out."], "values": {"plasma_frequency_eV": 4.97, "rms_fermi_velocity_1e5_m_per_s": 7.78, "resistivity_times_mean_free_path_1e-16_ohm_m2": 16.6, "lowest_plasma_frequency_eV": 4.22, "highest_plasma_frequency_eV": 5.55, "resistivity_times_mean_free_path_along_best_axis_1e-16_ohm_m2": 14.0, "resistivity_times_mean_free_path_along_worst_axis_1e-16_ohm_m2": 21.9}, "structure": {"cell": {"a": 5.499, "b": 6.376, "c": 7.499, "alpha": 103.36, "beta": 99.51, "gamma": 104.59}, "sites": [["Mg", "2i", 0.0301, 0.2553, 0.0124], ["Mg", "2i", 0.231, 0.6443, 0.4091], ["Mg", "2i", 0.4207, 0.07, 0.7986], ["In", "2i", 0.1626, 0.0957, 0.3711], ["Bi", "2i", 0.3575, 0.561, 0.7857]], "relaxed_in": "r²SCAN+rVV10", "starting_structure": "a calculated one from the Alexandria database"}, "ground_state": {"method": "r²SCAN+rVV10", "program": "dft", "energy_above_hull_meV_per_atom": 118, "magnetic_order": "none"}, "notes_on_the_results": {"notes": ["The plasma frequency is 5.55 eV at 7° from [110], 5.06 at 13° from [1−1−1] and 4.22 at 12° from [101], with a root mean square of 4.97. On their own k-mesh, these sums have 0.38 states per eV and atom at the Fermi level.", "The resistivity times λ is 14.0 × 10⁻¹⁶ Ω m² at 10° from [110], 15.6 at 14° from [011] and 21.9 at 11° from [101], with a harmonic mean of 16.6."]}, "run_times": {"this_property": ["r²SCAN+rVV10 single point with band energies, 8 runs (10 atoms, 210 k-points): from 8 s (bands at 190 k-points) to 74 s (bands at 1,801 k-points) on 16 vCPUs, summing to 4.9 min.", "BoltzTraP2, band interpolation and Boltzmann transport, 3 runs (10 atoms): from 5 s (5 bands, 190 irreducible k-points) to 11 s (6 bands, 1,216 irreducible k-points) on 4 vCPUs (AMD EPYC), summing to 22 s.", "BoltzTraP2, band interpolation and Boltzmann transport (10 atoms, 6 bands, 3,602 irreducible k-points): 28 s on 32 vCPUs (AMD EPYC).", "Together these used 95 vCPU-minutes."]}}